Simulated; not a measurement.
{"formula": "Y2Ag2Al", "space_group": "Immm", "property": "Bader charges", "method": {"name": "r²SCAN, with Bader's analysis of the density", "program": "our DFT code", "known_error": "In our tests on over 100 crystals, our DFT code's and VASP's mean charges of an element differed by 0.01 e in the median, and by about 0.3 e at most, in perchlorates, where our DFT code's match a calculation with all the electrons."}, "notes": ["A Bader charge is not an oxidation state: in a salt it's usually smaller, and in an alloy it also counts how the atoms share the space.", "Our own script averages the atoms' charges, and gives any maximum of the density on a bond between two like atoms of a non-metal or metalloid to those atoms.", "Electrons between the atoms, as in an electride, count as an atom's unless the density has a maximum there."], "caution": "The crystal's structure or ground state is in some doubt; see the notes after the results.", "values": {"mean_charges_e": {"Y": 1.58, "Ag": -1.59, "Al": 0.03}, "mean_basin_volumes_Å3": {"Y": 17.8, "Ag": 28.3, "Al": 21.5}}, "structure": {"cell": {"a": 4.421, "b": 5.838, "c": 8.821}, "sites": [["Y", "4i", 0, 0, 0.2994], ["Ag", "4g", 0, 0.2636, 0], ["Al", "2b", 0, 0.5, 0.5]], "relaxed_in": "r²SCAN", "starting_structure": "a calculated one from the Alexandria database"}, "ground_state": {"method": "r²SCAN", "program": "our DFT code", "energy_above_hull_meV_per_atom": 59, "magnetic_order": "ferromagnetic", "kind_of_order_is_decided_in_this_method": false}, "notes_on_the_results": {"notes": ["The remaining notes are on the crystal's structure and ground state.", "The magnetic order is undecided, since the lowest states are too close to rank with confidence. DFT often gives a metal weak moments that the real one lacks, so this one's may not be real."]}, "run_times": {"this_property": ["Our DFT code, r²SCAN single point with Bader charges (5 atoms, 864 k-points, spin-polarised): 76 s on 4 vCPUs (Intel Xeon)."]}}